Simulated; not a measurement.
{"formula": "SrCa2Rh6P6", "space_group": "Immm", "property": "Bader charges", "method": {"name": "r²SCAN, with Bader's analysis of the density", "program": "our DFT code", "known_error": "In our tests on over 100 crystals, our DFT code's and VASP's mean charges of an element differed by 0.01 e in the median, and by about 0.3 e at most, in perchlorates, where our DFT code's match a calculation with all the electrons."}, "notes": ["A Bader charge is not an oxidation state: in a salt it's usually smaller, and in an alloy it also counts how the atoms share the space.", "Our own script averages the atoms' charges, and gives any maximum of the density on a bond between two like atoms of a non-metal or metalloid to those atoms.", "Electrons between the atoms, as in an electride, count as an atom's unless the density has a maximum there."], "values": {"mean_charges_e": {"Sr": 1.41, "Ca": 1.43, "Rh": -0.26, "P": -0.45}, "mean_basin_volumes_Å3": {"Sr": 17.4, "Ca": 13.1, "Rh": 16.9, "P": 18.0}}, "structure": {"cell": {"a": 3.952, "b": 10.735, "c": 11.944}, "sites": [["Sr", "2a", 0, 0, 0], ["Ca", "4i", 0, 0, 0.3185], ["Rh", "4h", 0, 0.2217, 0.5], ["Rh", "8l", 0, 0.2606, 0.1673], ["P", "4g", 0, 0.3968, 0], ["P", "8l", 0, 0.355, 0.3414]], "relaxed_in": "r²SCAN", "starting_structure": "a calculated one, made by putting other elements into a structure from the Materials Project or the Crystallography Open Database and relaxing it with the learned potential PET-OMat"}, "ground_state": {"method": "r²SCAN", "program": "our DFT code", "energy_above_hull_meV_per_atom": 72, "magnetic_order": "none"}, "run_times": {"this_property": ["Our DFT code, r²SCAN single point with Bader charges (15 atoms, 375 k-points): 19 s on 16 vCPUs (AMD EPYC)."]}}